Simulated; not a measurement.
{"formula": "KCrO2", "space_group": "R-3m", "property": "relaxed structure and formation energy", "method": {"name": "r²SCAN+U (U = 1 eV on Cr)", "program": "dft", "known_error": "On oxides and halides with a U in our tests, it missed measured formation enthalpies by 0.03 eV per atom and volumes by 1% on average. Its competing phases and elements may have used any of our builds. Put on one zero, their energies agreed within 0.13 meV per atom in nine of ten, but about one magnetic run in fifty ended in another state."}, "notes": ["A learned potential took the relaxation's first steps, and DFT finished it. No distortion of lower symmetry was looked for, except any that an order of spins or orbitals brings, so the crystal may be unstable against one.", "The hull is built from a list of measured and predicted phases of these elements, in the same method. Most of those were relaxed by a learned potential and then loosely by DFT, which in a few left the potential's cell as it was.", "The energies of the metals with a U, and of O₂, F₂ and Cl₂, each have a shift that is fitted to measured formation enthalpies.", "The formation energy is relative to bcc K, Cr's fitted energy and O₂'s fitted energy.", "Its gap is called direct or indirect in the zone of the magnetic cell, which is 4 times as large as the crystal's primitive cell and folds its bands.", "In our tests on oxides, the gap in r²SCAN with a U missed measured ones by 0.5 eV on average, and was about as often too wide as too narrow.", "r²SCAN+U can choose the wrong magnetic order, or give one to a crystal that really has none."], "caution": "Some of these results are doubtful; see the notes after them.", "structure": {"cell": {"a": 3.055, "c": 17.85}, "sites": [["K", "3a", 0, 0, 0], ["Cr", "3b", 0, 0, 0.5], ["O", "6c", 0, 0, 0.2236]], "relaxed_in": "r²SCAN+U (U = 1 eV on Cr)", "before_relaxation": {"source": "a measured one from the Crystallography Open Database", "space_group": "R-3m", "cell": {"a": 3.044, "c": 17.892}, "sites": [["K", "3a", 0, 0, 0], ["Cr", "3b", 0, 0, 0.5], ["O", "6c", 0, 0, 0.2241]]}}, "values": {"formation_energy_eV_per_atom": -2.135, "energy_above_hull_meV_per_atom": 0, "band_gap_eV": 3.22, "gap_is_direct": false, "least_direct_gap_eV": 3.25, "density_g_per_cm3": 4.25, "volume_Å3_per_atom": 12.03, "magnetic_order": "antiferromagnetic", "kind_of_order_is_decided_in_this_method": true, "net_moment_μB_per_formula_unit": 0.0, "dimensions_of_bonding": 3, "is_polar": false, "nearest_neighbours_Å": {"Cr–O": 2.04, "K–O": 2.64}, "neighbours": {"K": "6 O at 2.64 Å", "Cr": "6 O at 2.04 Å [CrO₆ octahedron, angles 83 to 97°]", "O": "3 Cr at 2.04 Å and 3 K at 2.64 Å"}, "shortest_distances_of_other_pairs_Å": {"K–K": 3.06, "Cr–Cr": 3.06, "K–Cr": 3.46}, "lowest_mixture_of_other_formulas": [{"formula": "KCr3O5", "space_group": "C2/m", "share_of_atoms": 0.562, "formation_energy_eV_per_atom": -2.288, "structure_is_by_analogy": true}, {"formula": "K4CrO4", "space_group": "P-1", "share_of_atoms": 0.422, "formation_energy_eV_per_atom": -1.855, "structure_is_from": "the Materials Project"}, {"formula": "Cr", "share_of_atoms": 0.016}], "energy_above_that_mixture_meV_per_atom": -66}, "measured": ["Measured at an unlisted temperature: a = 3.044 Å and c = 17.892 Å (Scheld and Hoppe, Zeitschrift für anorganische und allgemeine Chemie 568, 151, 1989; COD 1534559). The relaxed volume is 0.5% larger. In the measured cell, the relaxed fractional coordinates put every atom within 0.01 Å of its measured place.", "The measured Néel temperature is 23 K, by muon-spin relaxation (Xiao et al., Physical Review B, 2013).", "The measured Weiss temperature is −220 K, from the magnetic susceptibility (quoted by Xiao et al., arXiv:1307.1377, 2013).", "Measured: volume 11.97 Å³/atom (diffraction)."], "notes_on_the_results": {"notes": ["Through its 6 O, Cr shares edges with 6 Cr. That count leaves out K.", "Another structure of this formula, one from the Materials Project in space group P6_3/mmc, lies 2 meV per atom below the crystal, which counts as a tie, and has nearly the same volume.", "The relaxed crystal is itself among the listed phases, one from the Materials Project, and the Materials Project or the COD lists a sample in its space group.", "The lowest calculated mixture of competing phases rests on the fitted energy of Cr, with which that metal's compounds are usually off by 0.1 eV for each of its atoms, and seldom by over 0.3. Alloys and other metal-rich compounds of Cr are left out in r²SCAN+U, and one of them might lower the mixture.", "Occupations of the d shells' natural orbitals, out of 1 for each spin, with U = 1 eV on Cr: Cr, majority 0.99 × 2, 0.98, 0.32, 0.31 and minority 0.24, 0.23, 0.09 × 2, 0.08."]}, "run_times": {"relaxation_and_ground_state": ["r²SCAN+U single point, 12 runs: from 5 s (4 atoms, 256 k-points, spin-polarised) to 12 s (16 atoms, 64 k-points, spin-polarised, light settings) on 4 vCPUs (AMD EPYC), summing to 1.7 min.", "r²SCAN+U single point, 2 runs (spin-polarised): 8 s (8 atoms, 800 k-points) and 14 s (16 atoms, 400 k-points) on 16 vCPUs (AMD EPYC).", "r²SCAN+U relaxation (4 atoms, 256 k-points, spin-polarised, 6 steps): 8 s on 4 vCPUs (AMD EPYC).", "r²SCAN+U relaxation, 2 runs (spin-polarised): 10 s (16 atoms, 60 k-points, 5 steps) and 12 s (8 atoms, 120 k-points, 6 steps) on 16 vCPUs (AMD EPYC).", "r²SCAN+U single point with band energies, 2 runs (16 atoms, 400 k-points, spin-polarised): 19 s (bands at 110 k-points) and 19 s (bands at 34 k-points) on 16 vCPUs (AMD EPYC).", "Together these used 29 vCPU-minutes."]}}